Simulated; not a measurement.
{"formula": "CuCr3O8", "space_group": "C2/m", "property": "electric field gradients and quadrupole couplings", "method": {"name": "r²SCAN+U (U = 3 eV on Cu and 1 eV on Cr)", "program": "dft", "known_error": "In our tests on 74 crystals, none a known magnet or with a U, 83 quadrupole couplings lay typically 10% from the measured ones, but small ones can be far off, and in four salts with nearly degenerate d orbitals Fe's Mössbauer splittings were mostly 1.6 to 3 times too large."}, "notes": ["The gradients are for atoms at rest. Vzz is the tensor's principal value of largest size. A coupling is the size of eQVzz/h, for the isotope's tabulated quadrupole moment Q (Stone, IAEA, INDC(NDS)-0833, 2021). A site's number counts its element's sites in the structure's order.", "The gradients are those of the magnetic state, whose order, uneven filling of the orbitals or slight distortion can give a site a gradient or an asymmetry that the structure's symmetry forbids. Where it makes a site's atoms differ, the largest is given. An NQR line leaves out the hyperfine field of that order, which would split it.", "The remaining notes are on the crystal's structure and ground state.", "In our tests on oxides, the gap in r²SCAN with a U missed measured ones by 0.5 eV on average, and was about as often too wide as too narrow.", "r²SCAN+U can choose the wrong magnetic order, or give one to a crystal that really has none."], "caution": "Some of these results are doubtful; see the notes after them.", "values": {"sites": {"Cu": {"Vzz_1e21_V_per_m2": 2.26, "asymmetry": 0.95, "Vzz_axis": "at 16° to its shortest bond (to O)", "isotope": "63Cu", "quadrupole_coupling_size_MHz": 12.0, "highest_NQR_line_MHz": 6.87}, "Cr1": {"Vzz_1e21_V_per_m2": 1.38, "asymmetry": 0.88, "isotope": "53Cr", "quadrupole_coupling_size_MHz": 5.01, "highest_NQR_line_MHz": 2.81}, "Cr2": {"Vzz_1e21_V_per_m2": 2.12, "asymmetry": 0.54, "isotope": "53Cr", "quadrupole_coupling_size_MHz": 7.69, "highest_NQR_line_MHz": 4.03}, "O1": {"Vzz_1e21_V_per_m2": 3.61, "asymmetry": 0.55, "isotope": "17O", "quadrupole_coupling_size_MHz": 2.23, "highest_NQR_line_MHz": 0.637}, "O2": {"Vzz_1e21_V_per_m2": 3.47, "asymmetry": 0.81, "isotope": "17O", "quadrupole_coupling_size_MHz": 2.15, "highest_NQR_line_MHz": 0.586}, "O3": {"Vzz_1e21_V_per_m2": 4.63, "asymmetry": 0.81, "isotope": "17O", "quadrupole_coupling_size_MHz": 2.86, "highest_NQR_line_MHz": 0.782}}}, "structure": {"cell": {"a": 8.204, "b": 5.493, "c": 6.365, "beta": 93.05}, "sites": [["Cu", "2a", 0, 0, 0], ["Cr", "2c", 0, 0, 0.5], ["Cr", "4i", 0.3523, 0, 0.2643], ["O", "4i", 0.2402, 0, 0.0495], ["O", "4i", 0.2333, 0, 0.4629], ["O", "8j", 0.0311, 0.2459, 0.7259]], "relaxed_in": "r²SCAN+U (U = 3 eV on Cu and 1 eV on Cr)", "starting_structure": "a calculated one from the Alexandria database"}, "ground_state": {"method": "r²SCAN+U", "program": "dft", "energy_above_hull_meV_per_atom": 45, "magnetic_order": "ferromagnetic"}, "notes_on_the_results": {"notes": ["By Löwdin's projections, Cu's d orbitals hold 9.62 electrons, and dxy + dx²−y² − (dxz + dyz)/2 − dz² is +0.18, with z along the axis of Vzz. These counts move charge from anions to cations, so they compare only between sites with like neighbours, and to about 0.03 electron. A positive imbalance makes Vzz more positive, but uneven p orbitals, which aren't counted, often outweigh it.", "Where the asymmetry is near 1, Vzz's sign and axis say little.", "The remaining notes are on the crystal's structure and ground state.", "The electrons with a U may settle in several states, and this is the lowest that a search found in this cell."]}, "run_times": {"this_property": ["r²SCAN+U single point with electric field gradients (12 atoms, 384 k-points, spin-polarised): 37 s on 16 vCPUs (AMD EPYC).", "r²SCAN+U single point (12 atoms, 384 k-points, spin-polarised): 38 s on 16 vCPUs (AMD EPYC).", "Together these used 20 vCPU-minutes."]}}